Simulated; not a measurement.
{"material": "amorphous Be₀.₉Ti₀.₁O₁.₁ on Si", "family": "amorphous insulators on silicon, germanium and other cubic channels", "design": {"channel": "Si", "host": "Be", "guest": "Ti", "share": 0.1, "nitrogen": 0}, "what": "one periodic stack of amorphous Be₀.₉Ti₀.₁O₁.₁ and Si(001), with two interfaces", "formula": "Be68Ti7O98Si88", "method": "A stack is periodic, with two abrupt interfaces on Si(001), and has no native oxide, interlayer, hydrogen or fixed charge. The insulator has just enough extra anions to take the electrons of the faces' cut bonds. The insulator was melted and quenched between the faces by the learned potential PET-MAD, with every mass set to 25 u, under restraints that keep the channel whole, its back bonds free of anions, the anions apart and the film unpolarised. Then r²SCAN relaxed it for up to about eight steps at one k-point, with the channel's inner planes held, and lined up the two sides by the potentials at their atoms. The insulator's edges are medians over 6 cells of the glass alone, which PET-MAD quenched and r²SCAN relaxed. They are from PBE0 with 1/ε∞ of exact exchange, in one snapshot of PET-MAD's zero-point and 300 K vibrations. The channel's edges are HSE06's at r²SCAN's lattice, with the valence edge raised as spin–orbit coupling raises r²SCAN's. The code is our DFT code, but for the channel's lattice and spin–orbit shift and the glass's ε∞, which are VASP's.", "check_against_measurements": {"summary": "This method failed its check, against internal photoemission from one group on 12 channels and photoemission from seven groups on silicon. Between channels, a change in the insulator's conduction edge over the channel's valence edge was 0.68 eV off (root mean square), where 0.5 was allowed and predicting no change gives 0.70. A change of insulator was 0.69 eV off for electrons, against 0.64, and 0.87 for holes, against 0.92. Without silica, both were about twice as far off as predicting no change. Against internal photoemission, the conduction edges of insulators other than silica lay 0.5 eV too low on silicon, on average, and 0.5 eV too high on germanium. Barriers for holes were 0.7 eV too high on average, and Al₂O₃'s and HfO₂'s on silicon 0.9 to 2.3 eV too high. Nine of the alloy channels weren't compared, SiGe among them. The channel's gap, which the barrier for electrons subtracts, is unchecked, as are the density, the permittivity and the bonds.", "properties": {}}, "caveats": ["The potential feels no long-range field, and it sets where the ions near the interface end up, and so the interface's dipole. Melting eight pairs again in r²SCAN moved their mean barriers by up to 0.7 eV, and the standard errors leave that out.", "A stack has a gap if r²SCAN gives it over 0.3 eV at its one k-point. The others are averaged in, and the mean is unsound if they are the majority.", "By our own rule, a cell is partly crystallised if its cations' strongest Bragg peak is over half a perfect crystal's. Glassy ones have 0.15 to 0.4 of it, and some lie between.", "The hybrid's gaps of these glasses can miss those of real films by about 2 eV either way. Silica's is 9.9 eV against a measured 8.9 (Afanas'ev and Stesmans, 2000)."], "this_stack": {"electron_barrier_ev": 2.639, "hole_barrier_ev": 2.923, "r2scan_gap_at_one_k_point_ev": 0.304}, "mean_of_all_stacks": {"electron_barrier_ev": 1.553, "hole_barrier_ev": 4.008, "percent_with_a_gap": 60.0}, "partly_crystallised": false, "strongest_bragg_peak_of_the_cations": 0.224, "mean_atom_of_the_channel_faces": {"bonds_to_insulator_anions": 1.875, "bonds_to_insulator_cations": 0.062, "bonds_along_the_face": 0.125, "share_with_under_four_bonds": 0.0}, "largest_force_left_ev_angstrom": 0.128, "quench_ps": 15.0, "structure_from_learned_potential": {"lattice_angstrom": [[10.88, 0.0, 0.0], [0.0, 10.88, 0.0], [0.0, 0.0, 29.927]], "sites_fractional": [["Si", 0.9694, 0.9757, 0.4541], ["Si", 0.2682, 0.2633, 0.4568], ["Si", 0.0419, 0.5443, 0.4526], ["Si", 0.206, 0.7086, 0.4517], ["Si", 0.5288, 0.0245, 0.4504], ["Si", 0.7286, 0.2352, 0.4405], ["Si", 0.4905, 0.4573, 0.4553], ["Si", 0.7726, 0.754, 0.4583], ["Si", 0.1282, 0.377, 0.4114], ["Si", 0.3724, 0.1227, 0.4086], ["Si", 0.1192, 0.8697, 0.4093], ["Si", 0.3762, 0.6156, 0.4136], ["Si", 0.6127, 0.3701, 0.3989], ["Si", 0.8773, 0.1186, 0.405], ["Si", 0.6296, 0.8665, 0.4107], ["Si", 0.8783, 0.6217, 0.4088], ["Si", 0.0034, 0.2523, 0.3645], ["Si", 0.2466, 0.9965, 0.3647], ["Si", 0.996, 0.7492, 0.3623], ["Si", 0.2524, 0.4987, 0.3644], ["Si", 0.489, 0.2415, 0.3593], ["Si", 0.7477, 0.9934, 0.3626], ["Si", 0.4974, 0.7459, 0.3663], ["Si", 0.7503, 0.5001, 0.363], ["Si", 0.125, 0.125, 0.3181], ["Si", 0.375, 0.375, 0.3181], ["Si", 0.125, 0.625, 0.3181], ["Si", 0.375, 0.875, 0.3181], ["Si", 0.625, 0.125, 0.3181], ["Si", 0.875, 0.375, 0.3181], ["Si", 0.625, 0.625, 0.3181], ["Si", 0.875, 0.875, 0.3181], ["Si", 0.0, 0.0, 0.2726], ["Si", 0.25, 0.25, 0.2726], ["Si", 0.0, 0.5, 0.2726], ["Si", 0.25, 0.75, 0.2726], ["Si", 0.5, 0.0, 0.2726], ["Si", 0.75, 0.25, 0.2726], ["Si", 0.5, 0.5, 0.2726], ["Si", 0.75, 0.75, 0.2726], ["Si", 0.125, 0.375, 0.2272], ["Si", 0.375, 0.125, 0.2272], ["Si", 0.125, 0.875, 0.2272], ["Si", 0.375, 0.625, 0.2272], ["Si", 0.625, 0.375, 0.2272], ["Si", 0.875, 0.125, 0.2272], ["Si", 0.625, 0.875, 0.2272], ["Si", 0.875, 0.625, 0.2272], ["Si", 0.0, 0.25, 0.1818], ["Si", 0.25, 0.0, 0.1818], ["Si", 0.0, 0.75, 0.1818], ["Si", 0.25, 0.5, 0.1818], ["Si", 0.5, 0.25, 0.1818], ["Si", 0.75, 0.0, 0.1818], ["Si", 0.5, 0.75, 0.1818], ["Si", 0.75, 0.5, 0.1818], ["Si", 0.125, 0.125, 0.1363], ["Si", 0.375, 0.375, 0.1363], ["Si", 0.125, 0.625, 0.1363], ["Si", 0.375, 0.875, 0.1363], ["Si", 0.625, 0.125, 0.1363], ["Si", 0.875, 0.375, 0.1363], ["Si", 0.625, 0.625, 0.1363], ["Si", 0.875, 0.875, 0.1363], ["Si", 0.9999, 0.0003, 0.0929], ["Si", 0.248, 0.2538, 0.0877], ["Si", 0.0018, 0.499, 0.0871], ["Si", 0.2516, 0.7467, 0.0888], ["Si", 0.5006, 0.9984, 0.0912], ["Si", 0.7507, 0.2537, 0.0896], ["Si", 0.5007, 0.5009, 0.0899], ["Si", 0.7467, 0.7553, 0.0907], ["Si", 0.1286, 0.3828, 0.0359], ["Si", 0.383, 0.1229, 0.0454], ["Si", 0.1201, 0.8753, 0.0468], ["Si", 0.3822, 0.6277, 0.0414], ["Si", 0.6293, 0.3807, 0.0429], ["Si", 0.8853, 0.1308, 0.047], ["Si", 0.6242, 0.8831, 0.0431], ["Si", 0.8682, 0.6277, 0.0456], ["Si", 0.0197, 0.2289, 0.9949], ["Si", 0.231, 0.0192, 0.0053], ["Si", 0.9683, 0.775, 0.0029], ["Si", 0.2996, 0.4723, 0.9937], ["Si", 0.4984, 0.2563, 0.9988], ["Si", 0.7725, 0.9974, 0.0021], ["Si", 0.5183, 0.7455, 0.9949], ["Si", 0.7243, 0.5352, 0.9972], ["O", 0.6026, 0.2204, 0.8589], ["Be", 0.7038, 0.4017, 0.5086], ["O", 0.7931, 0.9551, 0.5661], ["O", 0.6514, 0.4965, 0.7339], ["Be", 0.1345, 0.0359, 0.9339], ["O", 0.2065, 0.2007, 0.5007], ["O", 0.0665, 0.709, 0.7508], ["Ti", 0.0332, 0.4129, 0.5518], ["Be", 0.2698, 0.0816, 0.7181], ["Be", 0.483, 0.1694, 0.5958], ["O", 0.4188, 0.78, 0.8037], ["Be", 0.3047, 0.37, 0.5875], ["O", 0.7434, 0.0159, 0.8321], ["O", 0.4694, 0.4363, 0.7813], ["O", 0.9977, 0.5126, 0.5028], ["Be", 0.8604, 0.5065, 0.6265], ["Be", 0.2832, 0.0102, 0.8648], ["Be", 0.7748, 0.9364, 0.7425], ["Be", 0.8475, 0.9256, 0.8517], ["O", 0.7841, 0.3289, 0.4754], ["Be", 0.4981, 0.8712, 0.9012], ["Be", 0.9139, 0.5636, 0.7935], ["Be", 0.2557, 0.5997, 0.9068], ["O", 0.3536, 0.2345, 0.5791], ["O", 0.396, 0.8601, 0.5605], ["Be", 0.4677, 0.6897, 0.7696], ["Be", 0.4445, 0.9835, 0.6818], ["Be", 0.0991, 0.7691, 0.6118], ["Be", 0.6211, 0.0945, 0.9331], ["O", 0.8169, 0.8564, 0.8943], ["O", 0.9015, 0.8761, 0.7314], ["O", 0.023, 0.2677, 0.7846], ["O", 0.7548, 0.0708, 0.73], ["Ti", 0.7965, 0.4516, 0.7082], ["O", 0.4369, 0.6428, 0.7228], ["O", 0.1116, 0.5696, 0.9025], ["O", 0.0338, 0.7667, 0.6643], ["O", 0.3178, 0.5088, 0.9421], ["O", 0.3869, 0.9767, 0.636], ["Be", 0.1039, 0.6909, 0.9255], ["O", 0.8589, 0.8779, 0.9871], ["Be", 0.716, 0.6646, 0.5534], ["Be", 0.8614, 0.8999, 0.6103], ["O", 0.4966, 0.8715, 0.7055], ["O", 0.5867, 0.4743, 0.4948], ["O", 0.7548, 0.3925, 0.6433], ["Be", 0.102, 0.6865, 0.7022], ["O", 0.8258, 0.2787, 0.7195], ["Be", 0.254, 0.1687, 0.5509], ["O", 0.9308, 0.9926, 0.6453], ["O", 0.7982, 0.337, 0.8829], ["O", 0.7434, 0.6923, 0.5048], ["Be", 0.5128, 0.3774, 0.642], ["O", 0.9955, 0.7511, 0.9497], ["Be", 0.5248, 0.7298, 0.8339], ["O", 0.9488, 0.2368, 0.9471], ["O", 0.7895, 0.4783, 0.9548], ["O", 0.3805, 0.724, 0.6377], ["O", 0.164, 0.0731, 0.8851], ["Be", 0.5007, 0.1309, 0.745], ["Be", 0.9387, 0.7616, 0.7583], ["Be", 0.833, 0.2634, 0.5641], ["O", 0.3598, 0.5598, 0.8656], ["O", 0.97, 0.2529, 0.5431], ["O", 0.5912, 0.6501, 0.7954], ["O", 0.0344, 0.5533, 0.8186], ["Ti", 0.716, 0.4821, 0.8953], ["O", 0.2393, 0.772, 0.4979], ["O", 0.9741, 0.4533, 0.6026], ["O", 0.5848, 0.7824, 0.8741], ["O", 0.4064, 0.0967, 0.7094], ["O", 0.4716, 0.9712, 0.4942], ["O", 0.2377, 0.3279, 0.8225], ["O", 0.9131, 0.1416, 0.8738], ["O", 0.1474, 0.0837, 0.5655], ["Be", 0.5515, 0.9066, 0.7524], ["Be", 0.3017, 0.8238, 0.8312], ["O", 0.1637, 0.6472, 0.5999], ["O", 0.1737, 0.7517, 0.8295], ["Be", 0.7146, 0.2019, 0.7514], ["O", 0.2117, 0.6088, 0.6894], ["O", 0.4611, 0.8181, 0.952], ["O", 0.753, 0.0684, 0.9529], ["O", 0.1875, 0.997, 0.6887], ["Be", 0.9313, 0.2888, 0.8925], ["Be", 0.4127, 0.4602, 0.9038], ["O", 0.0332, 0.3595, 0.8683], ["Be", 0.1159, 0.9534, 0.5798], ["O", 0.6246, 0.6435, 0.981], ["O", 0.3254, 0.4906, 0.6161], ["Be", 0.0923, 0.3232, 0.8244], ["Be", 0.2485, 0.5581, 0.5727], ["O", 0.9866, 0.9382, 0.8364], ["Be", 0.7, 0.0598, 0.5771], ["O", 0.2512, 0.9607, 0.9559], ["Be", 0.3148, 0.8426, 0.9317], ["O", 0.2178, 0.139, 0.7597], ["Be", 0.6953, 0.4563, 0.5946], ["O", 0.5472, 0.209, 0.9492], ["O", 0.6744, 0.4461, 0.8294], ["Be", 0.279, 0.0777, 0.7994], ["Be", 0.3559, 0.8525, 0.6096], ["Ti", 0.3348, 0.4662, 0.8156], ["O", 0.6027, 0.7155, 0.5791], ["O", 0.5577, 0.4411, 0.9128], ["O", 0.5563, 0.0628, 0.5711], ["Be", 0.1305, 0.6475, 0.7966], ["O", 0.2016, 0.4207, 0.5541], ["O", 0.3668, 0.6235, 0.5489], ["Ti", 0.0147, 0.952, 0.6911], ["Be", 0.9144, 0.937, 0.542], ["Be", 0.5266, 0.2974, 0.9015], ["O", 0.6777, 0.8475, 0.7609], ["O", 0.5591, 0.0078, 0.8991], ["O", 0.3563, 0.8878, 0.8809], ["Be", 0.4827, 0.9617, 0.545], ["Be", 0.8242, 0.1334, 0.8333], ["O", 0.8753, 0.5757, 0.6749], ["O", 0.5563, 0.2453, 0.6305], ["O", 0.3787, 0.3612, 0.4685], ["Be", 0.6921, 0.6959, 0.6258], ["O", 0.2555, 0.5666, 0.7763], ["Be", 0.2557, 0.6097, 0.6403], ["Be", 0.6971, 0.2605, 0.6276], ["Be", 0.0815, 0.1711, 0.7558], ["O", 0.7715, 0.6273, 0.88], ["Be", 0.5238, 0.372, 0.735], ["O", 0.5521, 0.4661, 0.6012], ["Be", 0.3374, 0.7574, 0.5336], ["O", 0.8017, 0.7879, 0.636], ["Ti", 0.5727, 0.0674, 0.8413], ["O", 0.2359, 0.7296, 0.9306], ["O", 0.8435, 0.686, 0.7838], ["O", 0.786, 0.237, 0.7999], ["O", 0.2307, 0.9546, 0.8149], ["O", 0.3925, 0.3232, 0.8859], ["Be", 0.0561, 0.1405, 0.53], ["Be", 0.897, 0.715, 0.6619], ["Be", 0.3004, 0.5925, 0.7277], ["O", 0.1988, 0.8803, 0.6117], ["Be", 0.9151, 0.8683, 0.9312], ["O", 0.1331, 0.1263, 0.9833], ["Be", 0.605, 0.5028, 0.7914], ["O", 0.9908, 0.994, 0.9279], ["Be", 0.7216, 0.754, 0.8863], ["Be", 0.8661, 0.1435, 0.7132], ["O", 0.769, 0.5851, 0.5943], ["Be", 0.0487, 0.5007, 0.8663], ["Be", 0.5445, 0.5525, 0.6981], ["O", 0.5255, 0.0269, 0.7804], ["Be", 0.025, 0.0399, 0.8736], ["O", 0.9858, 0.0285, 0.505], ["Be", 0.3199, 0.2463, 0.8549], ["Be", 0.1114, 0.8766, 0.8246], ["O", 0.8813, 0.4569, 0.7615], ["Ti", 0.4757, 0.6176, 0.5978], ["O", 0.5801, 0.2443, 0.7445], ["O", 0.3822, 0.3475, 0.9927], ["Be", 0.7161, 0.3157, 0.8387], ["O", 0.0014, 0.8665, 0.5747], ["O", 0.7493, 0.3773, 0.5552], ["O", 0.8729, 0.8655, 0.4672], ["O", 0.7687, 0.1745, 0.5964], ["Be", 0.4776, 0.7406, 0.6814], ["Be", 0.8924, 0.1077, 0.9274], ["O", 0.3674, 0.1182, 0.839], ["Be", 0.2507, 0.9719, 0.6455], ["O", 0.999, 0.1061, 0.7208], ["Be", 0.7101, 0.7231, 0.7801], ["Be", 0.8927, 0.3149, 0.7722], ["O", 0.4824, 0.4235, 0.6885], ["O", 0.6336, 0.1306, 0.4601], ["O", 0.5897, 0.6519, 0.6617]]}, "structure_after_r2scan": {"lattice_angstrom": [[10.88, 0.0, 0.0], [0.0, 10.88, 0.0], [0.0, 0.0, 29.927]], "sites_fractional": [["Si", 0.9694, 0.9794, 0.456], ["Si", 0.2685, 0.267, 0.4589], ["Si", 0.0442, 0.5489, 0.4547], ["Si", 0.2062, 0.712, 0.4538], ["Si", 0.5296, 0.025, 0.4526], ["Si", 0.7283, 0.2356, 0.4435], ["Si", 0.4909, 0.4588, 0.4578], ["Si", 0.7747, 0.7579, 0.4607], ["Si", 0.1267, 0.3794, 0.4126], ["Si", 0.3715, 0.1237, 0.41], ["Si", 0.1198, 0.8724, 0.4104], ["Si", 0.3763, 0.6179, 0.415], ["Si", 0.6135, 0.3725, 0.4004], ["Si", 0.877, 0.1207, 0.406], ["Si", 0.6303, 0.8671, 0.4115], ["Si", 0.8786, 0.6231, 0.4103], ["Si", 0.0041, 0.253, 0.3652], ["Si", 0.247, 0.9976, 0.3653], ["Si", 0.9963, 0.7506, 0.3636], ["Si", 0.2536, 0.4988, 0.3655], ["Si", 0.4903, 0.2426, 0.3612], ["Si", 0.7482, 0.9942, 0.3637], ["Si", 0.4982, 0.7459, 0.3669], ["Si", 0.7509, 0.5014, 0.3639], ["Si", 0.125, 0.125, 0.3181], ["Si", 0.375, 0.375, 0.3181], ["Si", 0.125, 0.625, 0.3181], ["Si", 0.375, 0.875, 0.3181], ["Si", 0.625, 0.125, 0.3181], ["Si", 0.875, 0.375, 0.3181], ["Si", 0.625, 0.625, 0.3181], ["Si", 0.875, 0.875, 0.3181], ["Si", 0.0, 0.0, 0.2726], ["Si", 0.25, 0.25, 0.2726], ["Si", 0.0, 0.5, 0.2726], ["Si", 0.25, 0.75, 0.2726], ["Si", 0.5, 0.0, 0.2726], ["Si", 0.75, 0.25, 0.2726], ["Si", 0.5, 0.5, 0.2726], ["Si", 0.75, 0.75, 0.2726], ["Si", 0.125, 0.375, 0.2272], ["Si", 0.375, 0.125, 0.2272], ["Si", 0.125, 0.875, 0.2272], ["Si", 0.375, 0.625, 0.2272], ["Si", 0.625, 0.375, 0.2272], ["Si", 0.875, 0.125, 0.2272], ["Si", 0.625, 0.875, 0.2272], ["Si", 0.875, 0.625, 0.2272], ["Si", 0.0, 0.25, 0.1818], ["Si", 0.25, 0.0, 0.1818], ["Si", 0.0, 0.75, 0.1818], ["Si", 0.25, 0.5, 0.1818], ["Si", 0.5, 0.25, 0.1818], ["Si", 0.75, 0.0, 0.1818], ["Si", 0.5, 0.75, 0.1818], ["Si", 0.75, 0.5, 0.1818], ["Si", 0.125, 0.125, 0.1363], ["Si", 0.375, 0.375, 0.1363], ["Si", 0.125, 0.625, 0.1363], ["Si", 0.375, 0.875, 0.1363], ["Si", 0.625, 0.125, 0.1363], ["Si", 0.875, 0.375, 0.1363], ["Si", 0.625, 0.625, 0.1363], ["Si", 0.875, 0.875, 0.1363], ["Si", 0.9992, 0.0005, 0.0937], ["Si", 0.2479, 0.253, 0.0887], ["Si", 0.0013, 0.4992, 0.0884], ["Si", 0.2509, 0.7472, 0.09], ["Si", 0.5006, 0.9979, 0.0923], ["Si", 0.7506, 0.2538, 0.0907], ["Si", 0.4998, 0.5014, 0.0908], ["Si", 0.7474, 0.7553, 0.0911], ["Si", 0.1273, 0.3819, 0.038], ["Si", 0.3822, 0.1213, 0.047], ["Si", 0.1191, 0.8747, 0.0484], ["Si", 0.3802, 0.6292, 0.0427], ["Si", 0.6295, 0.3809, 0.045], ["Si", 0.8844, 0.1314, 0.0484], ["Si", 0.623, 0.8832, 0.0443], ["Si", 0.8687, 0.6263, 0.0465], ["Si", 0.0196, 0.2278, 0.9973], ["Si", 0.2298, 0.0183, 0.0074], ["Si", 0.9678, 0.7761, 0.0047], ["Si", 0.2981, 0.4713, 0.9972], ["Si", 0.4986, 0.2565, 0.0024], ["Si", 0.7727, 0.9975, 0.0043], ["Si", 0.5173, 0.7455, 0.997], ["Si", 0.7221, 0.534, 0.9995], ["O", 0.6001, 0.2227, 0.8622], ["Be", 0.7049, 0.4052, 0.5112], ["O", 0.7926, 0.9613, 0.5673], ["O", 0.6531, 0.502, 0.7362], ["Be", 0.1346, 0.0347, 0.9356], ["O", 0.2064, 0.2063, 0.5032], ["O", 0.0666, 0.7129, 0.7525], ["Ti", 0.0325, 0.4199, 0.5542], ["Be", 0.2697, 0.0898, 0.7189], ["Be", 0.4846, 0.1768, 0.5973], ["O", 0.4149, 0.7744, 0.8077], ["Be", 0.3057, 0.3768, 0.5889], ["O", 0.7426, 0.0195, 0.8351], ["O", 0.4691, 0.4435, 0.7829], ["O", 0.9994, 0.5201, 0.5053], ["Be", 0.8626, 0.5138, 0.6289], ["Be", 0.2829, 0.0112, 0.8663], ["Be", 0.7785, 0.9415, 0.743], ["Be", 0.8471, 0.9279, 0.8532], ["O", 0.7832, 0.3256, 0.4796], ["Be", 0.4968, 0.874, 0.9032], ["Be", 0.9148, 0.569, 0.7953], ["Be", 0.2523, 0.5948, 0.9094], ["O", 0.3542, 0.2412, 0.5814], ["O", 0.3967, 0.8634, 0.5627], ["Be", 0.4701, 0.6949, 0.7714], ["Be", 0.4441, 0.9902, 0.683], ["Be", 0.1002, 0.774, 0.6133], ["Be", 0.6216, 0.0949, 0.9353], ["O", 0.8178, 0.8572, 0.8959], ["O", 0.9054, 0.8828, 0.733], ["O", 0.0223, 0.2694, 0.7871], ["O", 0.7545, 0.0759, 0.7319], ["Ti", 0.7987, 0.4573, 0.7102], ["O", 0.4374, 0.6499, 0.7248], ["O", 0.1081, 0.5681, 0.9054], ["O", 0.0348, 0.7732, 0.6659], ["O", 0.3144, 0.506, 0.9455], ["O", 0.386, 0.9829, 0.6376], ["Be", 0.1033, 0.6915, 0.9269], ["O", 0.8582, 0.8775, 0.99], ["Be", 0.7182, 0.6719, 0.556], ["Be", 0.8615, 0.9062, 0.6112], ["O", 0.4989, 0.8788, 0.7065], ["O", 0.5863, 0.4757, 0.4976], ["O", 0.7554, 0.3992, 0.6459], ["Be", 0.1018, 0.6915, 0.7035], ["O", 0.8254, 0.2836, 0.7222], ["Be", 0.2545, 0.1743, 0.5534], ["O", 0.9297, 0.0006, 0.6461], ["O", 0.7963, 0.3377, 0.8851], ["O", 0.7446, 0.6948, 0.507], ["Be", 0.5142, 0.3849, 0.6437], ["O", 0.9965, 0.7534, 0.9515], ["Be", 0.5271, 0.733, 0.8356], ["O", 0.948, 0.2367, 0.9498], ["O", 0.7844, 0.474, 0.9572], ["O", 0.3815, 0.7306, 0.6397], ["O", 0.1644, 0.0746, 0.8874], ["Be", 0.5008, 0.1361, 0.747], ["Be", 0.9397, 0.7671, 0.7595], ["Be", 0.8349, 0.2697, 0.5655], ["O", 0.353, 0.5498, 0.8681], ["O", 0.9725, 0.2592, 0.5458], ["O", 0.5945, 0.6563, 0.797], ["O", 0.034, 0.5558, 0.821], ["Ti", 0.7114, 0.4816, 0.8977], ["O", 0.2375, 0.7743, 0.5005], ["O", 0.9766, 0.4585, 0.606], ["O", 0.5846, 0.7852, 0.8763], ["O", 0.4069, 0.1025, 0.7114], ["O", 0.4758, 0.9701, 0.4965], ["O", 0.2389, 0.3296, 0.8257], ["O", 0.9128, 0.1435, 0.876], ["O", 0.1483, 0.0895, 0.5682], ["Be", 0.5592, 0.9163, 0.7515], ["Be", 0.2991, 0.8222, 0.8338], ["O", 0.1646, 0.6524, 0.6015], ["O", 0.1699, 0.7533, 0.8326], ["Be", 0.7144, 0.2068, 0.7535], ["O", 0.2118, 0.6139, 0.6908], ["O", 0.4605, 0.8187, 0.9543], ["O", 0.7532, 0.0671, 0.955], ["O", 0.1876, 0.0073, 0.6892], ["Be", 0.9296, 0.2901, 0.8941], ["Be", 0.406, 0.4521, 0.9069], ["O", 0.0331, 0.3598, 0.8707], ["Be", 0.1155, 0.9579, 0.5806], ["O", 0.623, 0.6426, 0.9841], ["O", 0.3273, 0.4966, 0.6179], ["Be", 0.0925, 0.3234, 0.8267], ["Be", 0.2494, 0.5639, 0.574], ["O", 0.9867, 0.9421, 0.8387], ["Be", 0.7006, 0.0665, 0.5784], ["O", 0.2485, 0.9579, 0.9582], ["Be", 0.3134, 0.8412, 0.9333], ["O", 0.2173, 0.1412, 0.7617], ["Be", 0.6977, 0.4647, 0.5968], ["O", 0.549, 0.2083, 0.9534], ["O", 0.6702, 0.4492, 0.8321], ["Be", 0.2809, 0.0772, 0.8004], ["Be", 0.3555, 0.8581, 0.6115], ["Ti", 0.3305, 0.4702, 0.8153], ["O", 0.6044, 0.7232, 0.5814], ["O", 0.5524, 0.4384, 0.9157], ["O", 0.5562, 0.0684, 0.5732], ["Be", 0.1286, 0.651, 0.7983], ["O", 0.2015, 0.4267, 0.5564], ["O", 0.3681, 0.6277, 0.5502], ["Ti", 0.0156, 0.9598, 0.6913], ["Be", 0.9138, 0.9415, 0.5428], ["Be", 0.5234, 0.2946, 0.9053], ["O", 0.6812, 0.8533, 0.762], ["O", 0.5569, 0.0105, 0.9013], ["O", 0.3545, 0.8892, 0.8834], ["Be", 0.4841, 0.9653, 0.5475], ["Be", 0.8241, 0.1364, 0.8351], ["O", 0.8762, 0.5841, 0.6776], ["O", 0.5571, 0.2526, 0.6324], ["O", 0.3792, 0.3632, 0.4713], ["Be", 0.6929, 0.7032, 0.6282], ["O", 0.252, 0.5721, 0.777], ["Be", 0.2557, 0.6145, 0.6417], ["Be", 0.6979, 0.2675, 0.6291], ["Be", 0.0809, 0.1741, 0.7575], ["O", 0.7682, 0.6279, 0.8847], ["Be", 0.5244, 0.3773, 0.7366], ["O", 0.5548, 0.4745, 0.6035], ["Be", 0.3388, 0.7616, 0.535], ["O", 0.8014, 0.7965, 0.6384], ["Ti", 0.5716, 0.0705, 0.8432], ["O", 0.2364, 0.7266, 0.9325], ["O", 0.8459, 0.6927, 0.7864], ["O", 0.7847, 0.2405, 0.8024], ["O", 0.231, 0.9551, 0.8168], ["O", 0.3854, 0.3113, 0.8939], ["Be", 0.0589, 0.1474, 0.5315], ["Be", 0.8975, 0.7232, 0.6635], ["Be", 0.301, 0.6, 0.7288], ["O", 0.198, 0.886, 0.6133], ["Be", 0.9167, 0.8697, 0.9322], ["O", 0.1337, 0.1266, 0.9862], ["Be", 0.6057, 0.5081, 0.7931], ["O", 0.9909, 0.9955, 0.9307], ["Be", 0.721, 0.7562, 0.8883], ["Be", 0.8652, 0.1489, 0.7142], ["O", 0.7713, 0.5929, 0.5972], ["Be", 0.0468, 0.501, 0.8684], ["Be", 0.5461, 0.559, 0.7], ["O", 0.5268, 0.0306, 0.7819], ["Be", 0.0255, 0.044, 0.8749], ["O", 0.9884, 0.0349, 0.5066], ["Be", 0.3199, 0.2455, 0.8579], ["Be", 0.1099, 0.8789, 0.8262], ["O", 0.8806, 0.4611, 0.7644], ["Ti", 0.4767, 0.6249, 0.5994], ["O", 0.5795, 0.2502, 0.7479], ["O", 0.3821, 0.3477, 0.9975], ["Be", 0.7137, 0.3185, 0.8408], ["O", 0.0003, 0.8717, 0.5761], ["O", 0.7534, 0.3863, 0.5579], ["O", 0.8734, 0.8699, 0.471], ["O", 0.7687, 0.1816, 0.5977], ["Be", 0.4792, 0.7475, 0.6829], ["Be", 0.8927, 0.1085, 0.9295], ["O", 0.3675, 0.1184, 0.8407], ["Be", 0.2497, 0.9812, 0.6457], ["O", 0.9978, 0.1117, 0.7224], ["Be", 0.7126, 0.7286, 0.7809], ["Be", 0.8923, 0.3185, 0.7742], ["O", 0.4835, 0.43, 0.6905], ["O", 0.6327, 0.1317, 0.4623], ["O", 0.5915, 0.6587, 0.6643]]}, "definitions": "The barrier for holes is the channel's valence edge less the insulator's, and that for electrons is the insulator's conduction edge less the channel's. By our own rule, the glass's valence edge passes over one filled level for every 20 anions, which in oxides usually puts it 0.2 to 0.7 eV under the highest, and with nitrogen can put it further. Its conduction edge passes over up to as many empty levels that are spread over fewer than ten atoms.", "run_times": ["r²SCAN and HSE06 on the channel's crystal in our DFT code (8 atoms): 26 s on 16 vCPUs (Intel Xeon).", "melt, quench and vibrations of the glass with PET-MAD, 6 runs (143 atoms): 4,485 to 5,767 s each on 4 vCPUs (AMD EPYC).", "r²SCAN relaxation of the glass in our DFT code, 6 runs (143 atoms): 129 to 551 s each on 16 vCPUs (AMD EPYC, Intel Xeon).", "levels of the glass in our DFT code, once with HSE06 and twice with dielectric-dependent PBE0, 6 runs (143 atoms): 207 to 788 s each on 16 vCPUs (AMD EPYC, Intel Xeon).", "melt and quench of the insulator on the channel with PET-MAD, 10 runs (261 atoms): 713 to 2,781 s each on 16 vCPUs (AMD EPYC, Intel Xeon).", "r²SCAN relaxation of the stack in our DFT code, 10 runs (261 atoms): 76 to 174 s each on 16 vCPUs (AMD EPYC, Intel Xeon)."]}